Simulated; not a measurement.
{"formula": "GdFe(CN)6·4H2O", "space_group": "Cmcm", "property": "effective masses", "method": {"name": "r²SCAN+rVV10 without spin–orbit coupling or phonons, as the bare bands' conductivity masses, averaged over each edge's carriers at 300 K", "program": "The DFT code and BoltzTraP2 26.3.1", "known_error": "We have no test on magnets or on bands as narrow as its electrons' and holes', whose masses depend strongly on the functional, and whose real carriers often hop as small polarons."}, "notes": ["A carrier's mass is the harmonic mean over directions.", "The distance to the next band is the least at one k-point, among the states within 0.1 eV of the edge.", "A density-of-states mass is that of one band with both spins which would hold as many carriers.", "Spin–orbit coupling on its heavy atoms can change the masses markedly.", "The moments are held in their order, which a real crystal may have lost at 300 K. Another order, even of nearly the same energy, can halve or double a heavy mass.", "Coordinates of k are in the reciprocal axes of the conventional cell.", "The remaining notes are on the crystal's structure and ground state.", "Without a U, the gap in r²SCAN+rVV10 of a compound with moments on an open d shell can be several times too narrow.", "r²SCAN+rVV10 can choose the wrong magnetic order, or give one to a crystal that really has none."], "caution": "Some of these results are doubtful; see the notes after them.", "structure": {"cell": {"a": 7.389, "b": 12.643, "c": 13.378}, "sites": [["Gd", "4c", 0, 0.3209, 0.25], ["Fe", "4a", 0, 0, 0], ["C", "8f", 0, 0.1386, 0.0538], ["C", "16h", 0.1853, 0.0456, 0.5887], ["O", "8f", 0, 0.3471, 0.6028], ["O", "8g", 0.245, 0.7081, 0.25], ["N", "8f", 0, 0.2232, 0.088], ["N", "16h", 0.1995, 0.4253, 0.1409], ["H", "8f", 0, 0.3159, 0.5362], ["H", "8f", 0, 0.423, 0.5938], ["H", "16h", 0.1719, 0.3091, 0.6912]], "relaxed_in": "r²SCAN+rVV10", "starting_structure": "a measured one from the Crystallography Open Database"}, "values": {"electron_mass_mₑ": 3.1, "electron_masses_by_direction_mₑ": {"along c": 2.1, "along a": 2.4, "along b": 14}, "electron_density_of_states_mass_mₑ": 2.1, "effective_density_of_conduction_states_at_300_K_per_cm3": 7.8e+19, "conduction_bottom_at": "Γ", "distance_to_the_next_conduction_band_of_its_spin_eV": 0.0, "distance_to_the_conduction_bottom_of_the_other_spin_eV": 3.36, "hole_mass_mₑ": 5.9, "hole_masses_by_direction_mₑ": {"along b": 3.6, "along a": 7.2, "along c": 11}, "hole_density_of_states_mass_mₑ": 3.4, "effective_density_of_valence_states_at_300_K_per_cm3": 1.6e+20, "valence_top_at": "zone-boundary point k = (0, 1, 0)", "distance_to_the_next_valence_band_of_its_spin_eV": 0.0, "distance_to_the_valence_top_of_the_other_spin_eV": 0.57}, "ground_state": {"method": "r²SCAN+rVV10", "program": "dft", "energy_above_hull_meV_per_atom": 260, "magnetic_order": "ferrimagnetic", "kind_of_order_is_decided_in_this_method": false}, "notes_on_the_results": {"notes": ["The gap of these bands, 0.68 eV, is well under HSE06's, 2.78, but HSE06 can overstate the gaps of such compounds, so either may be the nearer.", "The remaining notes are on the crystal's structure and ground state.", "The magnetic order is undecided, since the lowest states are too close to rank with confidence.", "The gap depends on the order: in r²SCAN+rVV10 and on the same k-points, another state, with opposed spins and no net moment, has a gap that is 0.11 eV wider."]}, "run_times": {"this_property": ["r²SCAN+rVV10 single point with band energies, 5 runs (52 atoms, 64 k-points, spin-polarised): from 59 s (bands at 26 k-points) to 3.0 min (bands at 320 k-points) on 16 vCPUs (AMD EPYC), summing to 11 min.", "BoltzTraP2, band interpolation and Boltzmann transport (52 atoms, 6 bands, 284 irreducible k-points): 6 s on 4 vCPUs (Intel Xeon).", "Together these used 2.8 vCPU-hours."]}}